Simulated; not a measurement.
{"formula": "C14H12MnN2O6", "space_group": "P2_1/c", "property": "band gap", "method": {"name": "HSE06, without phonons or spin–orbit coupling", "program": "dft", "known_error": "In our tests on eight chalcogenides of divalent manganese, HSE06 missed the measured gap by 0.3 eV on average, and was about 1 eV too narrow in the one oxide."}, "notes": ["Excitations within a partly filled d shell can absorb light far below this gap.", "Coordinates of k are in the reciprocal axes of the conventional cell.", "The remaining notes are on the crystal's structure and ground state.", "r²SCAN+rVV10 can choose the wrong magnetic order, or give one to a crystal that really has none."], "structure": {"cell": {"a": 14.626, "b": 6.685, "c": 7.102, "beta": 89.34}, "sites": [["N", "4e", 0.491, 0.0857, 0.9685], ["H", "4e", 0.0322, 0.639, 0.89], ["H", "4e", 0.0779, 0.623, 0.0866], ["H", "4e", 0.2034, 0.6329, 0.3066], ["H", "4e", 0.2608, 0.0048, 0.2912], ["H", "4e", 0.3634, 0.7018, 0.4037], ["H", "4e", 0.4214, 0.0744, 0.3957], ["Mn", "2a", 0, 0, 0], ["C", "4e", 0.1282, 0.2268, 0.7322], ["C", "4e", 0.2232, 0.1857, 0.7919], ["C", "4e", 0.2517, 0.5116, 0.3237], ["C", "4e", 0.2841, 0.1561, 0.317], ["C", "4e", 0.34, 0.5506, 0.3791], ["C", "4e", 0.3727, 0.1943, 0.3738], ["C", "4e", 0.4006, 0.109, 0.9068], ["O", "4e", 0.0688, 0.714, 0.9806], ["O", "4e", 0.0698, 0.083, 0.743], ["O", "4e", 0.1077, 0.1019, 0.1748]], "relaxed_in": "r²SCAN+rVV10", "starting_structure": "a measured one from the Crystallography Open Database"}, "values": {"band_gap_eV": 2.52, "gap_type": "indirect", "valence_top_at": "zone-boundary point k = (0.5, 0.5, 0)", "conduction_bottom_at": "Γ", "least_direct_gap_eV": 2.58, "least_direct_gap_at": "zone-boundary point k = (0.5, 0, 0)"}, "ground_state": {"method": "r²SCAN+rVV10", "program": "dft", "energy_above_hull_meV_per_atom": 212, "band_gap_eV": 0.98, "magnetic_order": "antiferromagnetic"}, "run_times": {"this_property": ["HSE06 single point with band energies (70 atoms, 12 k-points, bands at 6 k-points, spin-polarised): 1.9 min on 32 vCPUs (AMD EPYC)."]}}